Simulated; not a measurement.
{"formula": "MnPd2O6", "space_group": "Pnnm", "property": "effective masses", "method": {"name": "r²SCAN without spin–orbit coupling or phonons, as the bare bands' conductivity masses, averaged over each edge's carriers at 300 K", "program": "The DFT code and BoltzTraP2 26.3.1", "known_error": "We have no test on magnets or on bands as narrow as its holes', whose masses depend strongly on the functional, and whose real carriers often hop as small polarons."}, "notes": ["A carrier's mass is the harmonic mean over directions.", "The distance to the next band is the least at one k-point, among the states within 0.1 eV of the edge.", "The moments are held in their order, which a real crystal may have lost at 300 K. Another order, even of nearly the same energy, can halve or double a heavy mass.", "The remaining notes are on the crystal's structure and ground state.", "r²SCAN can choose the wrong magnetic order, or give one to a crystal that really has none."], "caution": "Some of these results are doubtful; see the notes after them.", "values": {"electron_mass_mₑ": 0.72, "electron_masses_by_direction_mₑ": {"along a": 0.51, "along b": 0.67, "along c": 1.4}, "electron_density_of_states_mass_mₑ": 0.76, "effective_density_of_conduction_states_at_300_K_per_cm3": 1.7e+19, "distance_to_the_next_conduction_band_of_its_spin_eV": 0.13, "hole_mass_mₑ": 7.5, "hole_masses_by_direction_mₑ": {"along b": 5.2, "along a": 7.6, "along c": 12}, "hole_density_of_states_mass_mₑ": 12, "effective_density_of_valence_states_at_300_K_per_cm3": 1e+21, "distance_to_the_next_valence_band_of_its_spin_eV": 0.0}, "structure": {"cell": {"a": 4.383, "b": 4.546, "c": 9.039}, "sites": [["Mn", "2a", 0, 0, 0], ["Pd", "4e", 0, 0, 0.333], ["O", "4g", 0.26, 0.3357, 0], ["O", "8h", 0.2276, 0.8468, 0.1595]], "relaxed_in": "r²SCAN", "starting_structure": "a calculated one from the Alexandria database"}, "ground_state": {"method": "r²SCAN", "program": "dft", "energy_above_hull_meV_per_atom": 22, "magnetic_order": "antiferromagnetic"}, "notes_on_the_results": {"notes": ["Two bands of one spin meet at the valence top, to within 5 meV.", "HSE06 puts a band edge in another valley, so the masses may differ from these.", "The gap of these bands, 0.37 eV, is well under HSE06's, 1.34, but HSE06 can overstate the gaps of such compounds, so either may be the nearer.", "The real crystal may be a metal, without these band edges.", "The magnetic cell is twice as large as the crystal's primitive cell. That folds the bands, so the next band can be the same one, brought from another wavevector.", "The remaining notes are on the crystal's structure and ground state.", "The crystal's relaxation began in space group P4_2/mnm with 18 atoms in the primitive cell, and didn't keep that symmetry.", "Without a U, the gap in r²SCAN of a compound with moments on an open d shell can be several times too narrow."]}, "run_times": {"this_property": ["r²SCAN single point with band energies, 7 runs (36 atoms, 256 k-points, spin-polarised): from 1.7 min (bands at 39 k-points) to 6.2 min (bands at 260 k-points) on 16 vCPUs, summing to 27 min.", "BoltzTraP2, band interpolation and Boltzmann transport (36 atoms, 24 bands, 487 irreducible k-points): 7 s on 4 vCPUs (Intel Xeon).", "Together these used 7.2 vCPU-hours."]}}